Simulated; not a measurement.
{"series": "B on Zn's site in different crystals", "what_changes": "the host, in order of its band gap", "about": "These values are gathered from the members' own records, and the series may have further members that aren't given here. A pair of members is compared in the methods that have both. The methods disagree on it if two put it in opposite orders, each by more than any stated margin, and it's otherwise too close to tell if one is within that margin. Signs are counted likewise. A percentage is null where the mean size is within the margin. Agreement between methods doesn't show that they're right.", "quantities": [{"quantity": "the donor level, at which it stops being positive, in eV below the conduction-band bottom", "methods_and_checks": ["Each member is one guest atom in a supercell at one k-point, corrected for the cell's size, and usually by a larger cell in r²SCAN, which in narrow gaps has four. With VASP its structures were searched for in PBEsol and relaxed in r²SCAN, with rVV10 where that is named. The hybrids HSE06 and DD-RSH-CAM, in our DFT code, start mainly from those and from each other's, and r²SCAN's levels are set against HSE06's band edges, so the three aren't independent. Spin–orbit coupling is left out. Where an element has several sites, members may be on different ones. A value that isn't settled is left out, and the members' own records have further doubts. On 104 measured levels r²SCAN was 14% of the gap off on average, which passed our mark. It missed on 3d metals on a site and in Ge. On 105 measured levels HSE06 was 13% of the gap off on average, which passed our mark. It missed on 3d metals on a site, on interstitials and in Ge. On 98 measured levels DD-RSH-CAM was 16% of the gap off on average, which passed our mark. It missed on 3d metals on a site, on interstitials, in Ge, on single acceptors, on interstitial hydrogen and on 3d metals. The tests of the method as it's run here weren't blind: the calculation, and our rules for which values count, were refined after results on those cases had been seen, though nothing was fitted to them. In earlier blind tests against measurement, all three passed our mark on hydrogen and missed it on single donors, and r²SCAN passed it on 3d metals and missed it on single acceptors. A level in the gap is never negative, so the tally of signs says nothing here."], "members": [{"member": "ZnO (P6_3mc)", "note": "A hydrogen-like model gives it in each method.", "r²SCAN": 0.03, "HSE06": 0.03, "DD-RSH-CAM": 0.03}, {"member": "ZnInGaO4 (R3m)", "note": "A hydrogen-like model gives it in each method.", "r²SCAN": 0.03, "HSE06": 0.03, "DD-RSH-CAM": 0.03}, {"member": "ZnTe (F-43m)", "note": "It is (+1/−1) in each method.", "r²SCAN+rVV10": 0.62, "HSE06": 0.52, "DD-RSH-CAM": 0.78}, {"member": "ZnSe (F-43m)", "note": "It is (+1/−1) in DD-RSH-CAM. A hydrogen-like model gives it in r²SCAN and HSE06.", "r²SCAN": 0.02, "HSE06": 0.02, "DD-RSH-CAM": 0.1}, {"member": "MgZn7Se8 (F-43m)", "note": "It is (+1/−1) in DD-RSH-CAM. A hydrogen-like model gives it in r²SCAN and HSE06.", "r²SCAN": 0.02, "HSE06": 0.02, "DD-RSH-CAM": 0.09}, {"member": "Zn2SnO4 (P4_122)", "note": "A hydrogen-like model gives it in each method.", "r²SCAN": 0.03, "HSE06": 0.03, "DD-RSH-CAM": 0.03}, {"member": "MgZn3Se4 (P-43m)", "note": "It is (+1/−1) in r²SCAN and DD-RSH-CAM. A hydrogen-like model gives it in HSE06.", "r²SCAN": 0.04, "HSE06": 0.03, "DD-RSH-CAM": 0.17}, {"member": "Zn4SeS3 (P-43m)", "note": "It is (+1/−1) in r²SCAN and DD-RSH-CAM. A hydrogen-like model gives it in HSE06.", "r²SCAN": 0.15, "HSE06": 0.03, "DD-RSH-CAM": 0.17}, {"member": "MgZnSe2 (P-4m2)", "note": "It is (+1/−1) in r²SCAN+rVV10 and DD-RSH-CAM. It isn't settled in HSE06.", "r²SCAN+rVV10": 0.18, "DD-RSH-CAM": 0.37}, {"member": "MgZnO2 (Pmc2_1)", "note": "A hydrogen-like model gives it in each method.", "r²SCAN": 0.08, "HSE06": 0.08, "DD-RSH-CAM": 0.08}, {"member": "ZnS (F-43m)", "note": "It isn't settled in r²SCAN.", "HSE06": 0.2, "DD-RSH-CAM": 0.39}], "agreement": {"margin": 0.05, "all methods": {"on_each_member's_sign": {"agree": 4, "disagree": 0, "too_close_to_tell": 7}, "on_each_pair's_order": {"agree": 18, "disagree": 0, "too_close_to_tell": 28}}, "HSE06 against DD-RSH-CAM": {"on_each_member's_sign": {"agree": 3, "disagree": 0, "too_close_to_tell": 7}, "on_each_pair's_order": {"agree": 17, "disagree": 0, "too_close_to_tell": 28}, "mean_difference": -0.088, "mean_absolute_difference_as_percent_of_the_mean_size": 47.1, "mean_absolute_difference_in_changes_between_members_as_percent_of_their_mean_size": 46.8}, "r²SCAN against DD-RSH-CAM": {"on_each_member's_sign": {"agree": 2, "disagree": 0, "too_close_to_tell": 6}, "on_each_pair's_order": {"agree": 6, "disagree": 0, "too_close_to_tell": 22}, "mean_difference": -0.0375, "mean_absolute_difference_as_percent_of_the_mean_size": 42.9, "mean_absolute_difference_in_changes_between_members_as_percent_of_their_mean_size": 81.1}, "r²SCAN+rVV10 against DD-RSH-CAM": {"on_each_member's_sign": {"agree": 2, "disagree": 0}, "on_each_pair's_order": {"agree": 1, "disagree": 0}, "mean_difference": -0.175, "mean_absolute_difference_as_percent_of_the_mean_size": 30.4, "mean_absolute_difference_in_changes_between_members_as_percent_of_their_mean_size": 7.3}}}, {"quantity": "the acceptor level, at which it turns negative, in eV above the valence-band top", "methods_and_checks": ["Each member is one guest atom in a supercell at one k-point, corrected for the cell's size, and usually by a larger cell in r²SCAN, which in narrow gaps has four. With VASP its structures were searched for in PBEsol and relaxed in r²SCAN, with rVV10 where that is named. The hybrids HSE06 and DD-RSH-CAM, in our DFT code, start mainly from those and from each other's, and r²SCAN's levels are set against HSE06's band edges, so the three aren't independent. Spin–orbit coupling is left out. Where an element has several sites, members may be on different ones. A value that isn't settled is left out, and the members' own records have further doubts. On 104 measured levels r²SCAN was 14% of the gap off on average, which passed our mark. It missed on 3d metals on a site and in Ge. On 105 measured levels HSE06 was 13% of the gap off on average, which passed our mark. It missed on 3d metals on a site, on interstitials and in Ge. On 98 measured levels DD-RSH-CAM was 16% of the gap off on average, which passed our mark. It missed on 3d metals on a site, on interstitials, in Ge, on single acceptors, on interstitial hydrogen and on 3d metals. The tests of the method as it's run here weren't blind: the calculation, and our rules for which values count, were refined after results on those cases had been seen, though nothing was fitted to them. In earlier blind tests against measurement, all three passed our mark on hydrogen and missed it on single donors, and r²SCAN passed it on 3d metals and missed it on single acceptors. A level in the gap is never negative, so the tally of signs says nothing here."], "members": [{"member": "ZnO (P6_3mc)", "note": "None is counted, though there may be one, in each method."}, {"member": "ZnInGaO4 (R3m)", "note": "None is counted, though there may be one, in each method."}, {"member": "ZnTe (F-43m)", "note": "It is (+1/−1) in each method.", "r²SCAN+rVV10": 1.7, "HSE06": 1.8, "DD-RSH-CAM": 2.03}, {"member": "ZnSe (F-43m)", "note": "It is (+1/−1) in DD-RSH-CAM. None was found in r²SCAN and HSE06.", "DD-RSH-CAM": 2.98}, {"member": "MgZn7Se8 (F-43m)", "note": "It is (+1/−1) in DD-RSH-CAM. None was found in r²SCAN and HSE06.", "DD-RSH-CAM": 3.11}, {"member": "Zn2SnO4 (P4_122)", "note": "None is counted, though there may be one, in each method."}, {"member": "MgZn3Se4 (P-43m)", "note": "It is (+1/−1) in r²SCAN and DD-RSH-CAM. None was found in HSE06.", "r²SCAN": 2.6, "DD-RSH-CAM": 3.2}, {"member": "Zn4SeS3 (P-43m)", "note": "It is (+1/−1) in r²SCAN and DD-RSH-CAM.", "r²SCAN": 2.88, "HSE06": 3.03, "DD-RSH-CAM": 3.54}, {"member": "MgZnSe2 (P-4m2)", "note": "It is (+1/−1) in r²SCAN+rVV10 and DD-RSH-CAM. It isn't settled in HSE06.", "r²SCAN+rVV10": 2.76, "DD-RSH-CAM": 3.38}, {"member": "MgZnO2 (Pmc2_1)", "note": "None was found in each method."}, {"member": "ZnS (F-43m)", "note": "It isn't settled in r²SCAN.", "HSE06": 3.26, "DD-RSH-CAM": 3.79}], "agreement": {"margin": 0.05, "all methods": {"on_each_member's_sign": {"agree": 5, "disagree": 0}, "on_each_pair's_order": {"agree": 5, "disagree": 0}}, "HSE06 against DD-RSH-CAM": {"on_each_member's_sign": {"agree": 3, "disagree": 0}, "on_each_pair's_order": {"agree": 3, "disagree": 0}, "mean_difference": -0.423, "mean_absolute_difference_as_percent_of_the_mean_size": 13.6, "mean_absolute_difference_in_changes_between_members_as_percent_of_their_mean_size": 17.0}, "r²SCAN+rVV10 against DD-RSH-CAM": {"on_each_member's_sign": {"agree": 2, "disagree": 0}, "on_each_pair's_order": {"agree": 1, "disagree": 0}, "mean_difference": -0.475, "mean_absolute_difference_as_percent_of_the_mean_size": 17.6, "mean_absolute_difference_in_changes_between_members_as_percent_of_their_mean_size": 21.5}, "r²SCAN against DD-RSH-CAM": {"on_each_member's_sign": {"agree": 2, "disagree": 0}, "on_each_pair's_order": {"agree": 1, "disagree": 0}, "mean_difference": -0.63, "mean_absolute_difference_as_percent_of_the_mean_size": 18.7, "mean_absolute_difference_in_changes_between_members_as_percent_of_their_mean_size": 17.6}}}, {"quantity": "formation energy from the elements at 0 K, with the Fermi level in mid-gap, in eV", "methods_and_checks": ["The guest comes from its element at 0 K, and any atom that it replaces returns to its own, so no compound limits their chemical potentials. The Fermi level is in the middle of HSE06's gap, and each method has its own lowest charge there. The elements have r²SCAN's structures and magnetic orders in each method, but for weak moments and moves worth under 0.05 eV, and any change that r²SCAN found in a larger supercell is added in each. Unless it's noted otherwise, the r²SCAN and rev-vdW-DF2 values are VASP's, shifted by our DFT code's difference from it on single points in r²SCAN. The HSE06 value comes from the same code and supercells as its levels, with no dispersion forces. The rev-vdW-DF2 value comes from single points in VASP on r²SCAN's structures and spins, at each charge within 0.5 eV of the lowest in r²SCAN. HSE06's and rev-vdW-DF2's formation energies haven't been checked against measurements."], "members": [{"member": "ZnO (P6_3mc)", "r²SCAN": -1.94, "HSE06": -2.12, "rev-vdW-DF2": -2.38}, {"member": "ZnInGaO4 (R3m)", "r²SCAN": -1.72, "HSE06": -1.8, "rev-vdW-DF2": -2.13}, {"member": "ZnTe (F-43m)", "r²SCAN+rVV10": 3.13, "HSE06": 3.13, "rev-vdW-DF2": 2.79}, {"member": "ZnSe (F-43m)", "r²SCAN": 2.62, "HSE06": 2.52, "rev-vdW-DF2": 2.19}, {"member": "MgZn7Se8 (F-43m)", "r²SCAN": 2.63, "HSE06": 2.54, "rev-vdW-DF2": 2.23}, {"member": "Zn2SnO4 (P4_122)", "r²SCAN": -1.58, "HSE06": -1.73, "rev-vdW-DF2": -1.73}, {"member": "MgZn3Se4 (P-43m)", "r²SCAN": 2.6, "HSE06": 2.52, "rev-vdW-DF2": 2.17}, {"member": "Zn4SeS3 (P-43m)", "r²SCAN": 2.36, "HSE06": 2.21, "rev-vdW-DF2": 1.95}, {"member": "MgZnSe2 (P-4m2)", "r²SCAN+rVV10": 2.58, "HSE06": 2.52, "rev-vdW-DF2": 2.17}, {"member": "MgZnO2 (Pmc2_1)", "r²SCAN": -1.63, "HSE06": -1.76, "rev-vdW-DF2": -2.02}, {"member": "ZnS (F-43m)", "r²SCAN": 2.35, "HSE06": 2.2, "rev-vdW-DF2": 1.95}], "agreement": {"margin": 0.1, "all methods": {"on_each_member's_sign": {"agree": 11, "disagree": 0}, "on_each_pair's_order": {"agree": 45, "disagree": 0, "too_close_to_tell": 10}}, "rev-vdW-DF2 against HSE06": {"on_each_member's_sign": {"agree": 11, "disagree": 0}, "on_each_pair's_order": {"agree": 45, "disagree": 0, "too_close_to_tell": 10}, "mean_difference": -0.276, "mean_absolute_difference_as_percent_of_the_mean_size": 12.1, "mean_absolute_difference_in_changes_between_members_as_percent_of_their_mean_size": 4.0}, "r²SCAN against HSE06": {"on_each_member's_sign": {"agree": 9, "disagree": 0}, "on_each_pair's_order": {"agree": 29, "disagree": 0, "too_close_to_tell": 7}, "mean_difference": 0.123, "mean_absolute_difference_as_percent_of_the_mean_size": 5.7, "mean_absolute_difference_in_changes_between_members_as_percent_of_their_mean_size": 1.8}, "r²SCAN+rVV10 against HSE06": {"on_each_member's_sign": {"agree": 2, "disagree": 0}, "on_each_pair's_order": {"agree": 1, "disagree": 0}, "mean_difference": 0.03, "mean_absolute_difference_as_percent_of_the_mean_size": 1.1, "mean_absolute_difference_in_changes_between_members_as_percent_of_their_mean_size": 9.8}}}]}